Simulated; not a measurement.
{"formula": "BaMnFeAs2", "space_group": "I-4m2", "property": "altermagnetism and spin splitting", "method": {"name": "r²SCAN", "program": "dft", "known_error": "Its classing of a given order agreed with a second analysis for all 137 antiferromagnets in our tests, so it is as sure as the calculated order and structure."}, "notes": ["These values belong to the calculated collinear order, which may well not be the real one, and another order would have others.", "The remaining notes are on the crystal's structure and ground state.", "r²SCAN puts the magnetic metals Cr, Fe and Co too low in energy beside many of their compounds, so one that has been made can seem unstable, most of all where that element is among its competing phases.", "r²SCAN's large moments can open a gap in a chalcogenide or pnictide of Fe, Co or Ni that is really a metal, as FeSe is, though a real gap may also be over twice as wide.", "r²SCAN can choose the wrong magnetic order, or give one to a crystal that really has none."], "caution": "The crystal's structure or ground state is in some doubt; see the notes after the results.", "structure": {"cell": {"a": 4.07, "c": 13.501}, "sites": [["Ba", "2a", 0, 0, 0], ["Mn", "2c", 0, 0.5, 0.25], ["Fe", "2d", 0, 0.5, 0.75], ["As", "4e", 0, 0, 0.3573]], "relaxed_in": "r²SCAN", "starting_structure": "a calculated one from the Open Quantum Materials Database"}, "values": {"is_altermagnet": false, "largest_spin_moment_within_a_sphere_μB": 3.65}, "ground_state": {"method": "r²SCAN", "program": "dft", "energy_above_hull_meV_per_atom": 40, "magnetic_order": "antiferromagnetic"}, "notes_on_the_results": {"notes": ["In the calculated order, spins are opposed in 3/4 of the Fe–Mn pairs at 2.88 Å and in half of the Fe–Fe pairs at 4.07 Å. The real crystal's pattern can be another.", "It isn't an altermagnet, since a translation takes one spin's atoms to the other's, which makes the two spins' bands the same at every k-point. None of the orders that were searched is one.", "The remaining notes are on the crystal's structure and ground state.", "In its magnetic order, a distortion strains the crystal by up to 1.2% and shifts atoms by up to 0.09 Å, which is averaged out in the structure that is given."]}}